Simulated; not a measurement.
{"formula": "CoIrGe4", "space_group": "P4/mmm", "property": "orbital make-up of the electronic states", "method": {"name": "r²SCAN, with Löwdin's projections of the states", "program": "our DFT code", "known_error": "In our tests on 61 crystals, our DFT code and VASP agreed within 0.05 eV on a centre and 1 point on a share nine times in ten, but another choice of orbitals often changes a share by 10 to 60% of itself, and typically moves a centre by 0.1 eV, or by 0.3 for an early metal's d and 0.7 for a metal's p."}, "notes": ["Our DFT code projects the states on free atoms' orbitals, made orthogonal by Löwdin's method, and our own script averages over energy, so counts and shares are approximate.", "A shell's centre is the mean energy of the middle 80% of its filled states, over all its element's atoms, and its marks are the means around their 10% and 90% points. Its count includes its share of the bonds, so a formally empty shell has one too.", "Energies are from the Fermi level, and states are counted down to −12 eV, or −17 for Ge 4s and Ge 4p. A shell may have gaps between its marks, so its centre is a mean and needn't be a level. Weight in a distant band can pull a mark far out, and the centre too.", "Densities of states are of both spins, and are converged to about 5%, except beside narrow peaks and in dips. Those at the Fermi level are averaged over about 0.1 eV, so beside a steep edge they take in its tail.", "The rest of the states lies in shells that aren't named, such as most elements' outer s, or in no orbital, as between the atoms. Most metals' empty p shells aren't projected on, so their neighbours' counts and shares take in part of that weight.", "These states are calculated without spin–orbit coupling, which would split Ir 5d.", "The remaining notes are on the crystal's structure and ground state.", "r²SCAN puts the magnetic metals Cr, Fe and Co too low in energy beside many of their compounds, so one that has been made can seem unstable, most of all where that element is among its competing phases."], "structure": {"cell": {"a": 4.035, "c": 5.871}, "sites": [["Co", "1a", 0, 0, 0], ["Ir", "1d", 0.5, 0.5, 0.5], ["Ge", "4i", 0, 0.5, 0.2322]], "relaxed_in": "r²SCAN", "starting_structure": "a calculated one from the Alexandria database"}, "values": {"filled_shells": {"Co 3d": {"electrons_per_atom": 8.0, "centre_eV": -1.67, "lower_mark_eV": -3.8, "upper_mark_eV": -0.6}, "Ir 5d": {"electrons_per_atom": 8.1, "centre_eV": -3.16, "lower_mark_eV": -6.1, "upper_mark_eV": -1.2}, "Ge 4s": {"electrons_per_atom": 1.4, "centre_eV": -8.98, "lower_mark_eV": -11.9, "upper_mark_eV": -3.2}, "Ge 4p": {"electrons_per_atom": 2.6, "centre_eV": -4.24, "lower_mark_eV": -9.3, "upper_mark_eV": -0.8}}, "states_at_the_fermi_level_per_eV_per_atom": 0.4, "mean_states_per_eV_per_atom_in_ranges_from_the_fermi_level": {"−1.5 to 0 eV": 0.79, "−0.3 to 0 eV": 0.45, "0 to 0.3 eV": 0.33, "0 to 1.5 eV": 0.33}, "shares_at_the_fermi_level_percent": {"Ge 4p": 43, "Co 3d": 28, "Ir 5d": 13, "Ge 4s": 10, "the rest": 6}, "states_at_the_fermi_level_per_eV_per_atom_of_its_element": {"Co 3d": 0.67, "Ir 5d": 0.31, "Ge 4s": 0.058, "Ge 4p": 0.26}}, "ground_state": {"method": "r²SCAN", "program": "our DFT code", "energy_above_hull_meV_per_atom": 71, "magnetic_order": "none"}, "notes_on_the_results": {"notes": ["Within 1.5 eV of the Fermi level the density of states, per eV and atom and averaged over about 0.1 eV, is highest (1.30) at the lower end of that range. Within 1.5 eV of the Fermi level it is lowest (0.21) at +0.60 eV.", "The remaining notes are on the crystal's structure and ground state.", "The crystal's relaxation began in space group C2/m with 6 atoms in the primitive cell, and ended within 0.03 Å of the higher symmetry of space group P4/mmm."]}, "run_times": {"this_property": ["Our DFT code, r²SCAN single point with density of states (6 atoms, 486 k-points, 2,816-point k-mesh for the density of states): 29 s on 4 vCPUs (AMD EPYC)."]}}